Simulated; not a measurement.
{"material": "amorphous SiO₂/largely crystalline HfO₂ with an oxide layer of Ra, at 3.6×10¹⁴ cations/cm²", "family": "thinner and thicker dipole layers between amorphous silica and largely crystalline hafnia", "design": {"dopant": "Ra", "codopant": null, "share": 50, "cations": 4}, "added_cations_1e14_per_cm2": {"Ra": 3.63}, "method": "Learned potentials made this structure. NEP89 quenched the two films, and PET-MAD relaxed them, and then, with every mass set to 25 u, melted the middle of the stack at 5000 K, held it at 3200 K for 4.5 ps, cooled it to 1400 K in 9 ps and then to 100 K, and relaxed it. r²SCAN at 500 eV (PAW, Γ point, dipole correction) then relaxed it for up to 12 steps, towards 0.12 eV/Å. Atoms tagged 0 stayed where the potentials put them, and those tagged 2 moved as one body. The undoped stacks' and crystalline oxides' values were calculated beforehand in the DFT code, with the same PAW files. A threshold shift is the vacuum step of a blank, which is the same stack with a layer of HfO₂, less this stack's. The blank's layer has as many cations as this one. What HSE06 adds to the blank is taken from a blank with eight. No cell was tested for whether bonds still join the silica to the hafnia.", "check_against_measurements": "At this dose the method failed its check. With La, Al and Y, mean shifts from the blank were 0.165 V off, where predicting no shift gives 0.166, though the three came out in the measured order. From the stack with no layer, which wasn't the check's zero, they were 0.05 V off. The measured values were interpolated or scaled from other doses, and the other elements and quantities are unchecked at this one. No measured shift was compared for Ra.", "limits": "There is no silicon channel, gate metal or fixed charge, and the layer was put at the interface by hand. The potentials have no explicit long-range electrostatics. PET-MAD's energies favour large dipoles more than r²SCAN's do, so it probably exaggerates differences between layers. The slab's free faces can set its gap. The melt's height is fixed by an assumed volume for each oxide, which the added thickness mostly repeats.", "note": "This is one small glass. Its step scatters from glass to glass by 0.6 to 1.2 V, depending on the layer, so only the mean of many is a prediction. A state's shares are as the DFT code divides it among the atoms, and another division would give other shares.", "zero_of_the_shifts": "The blank only adds HfO₂ to HfO₂, which should shift nothing, yet its vacuum step lies 0.21 ± 0.05 V from that of the stack with no layer, for an unknown cause. So the zero of these shifts is unsure by about that much, and those from the blank were mostly more negative than the measured ones.", "threshold_shift_of_all_cells_V": {"mean": -0.875, "standard_error": 0.082, "cells": 128, "mean_from_the_stack_with_no_layer": -0.662}, "r2SCAN": {"vacuum_step_hafnia_less_silica_eV": -2.004, "slab_gap_eV": 3.237, "highest_filled_state_shares": {"O": 0.94, "Si": 0.04, "Hf": 0.01, "Ra": 0.02}, "lowest_empty_state_shares": {"O": 0.4, "Si": 0.0, "Hf": 0.6, "Ra": 0.0}, "threshold_shift_V": 1.34, "largest_force_left_eV_per_angstrom": 0.091, "dopants": {"Ra": {"effective_coordination_number": 5.91, "oxygen_bond_angstrom": 2.798, "share_of_its_oxygens_on_Si": 0.46, "share_of_its_oxygens_on_Hf": 0.77}}, "Si_O_Si_bridges": 42, "oxygens_on_one_Si": 12, "O_O_bonds": 0}, "structure_from_the_learned_potentials": {"cell_angstrom": [10.5, 10.5, 28.0], "elements": "O Si Si O Si Si O O O O O O O O Si Si O Si O O Si O Si O O O O O O O O O Si Si Si Si O Si O O O O O O O O O Si Si Si O O Si O Si Si Si O O Si O Si O O O O O O O O Si O O O O Hf O Hf Hf O O Hf O O Hf O O O O O O O O O Hf O O O O Hf Hf O Hf Hf Hf O O Hf O Hf O O Hf Hf Hf O Hf O Hf Hf O Hf O O O O O O O O O O O O Hf O O Hf O O Hf Hf O O Ra O O O Ra Ra Ra O", "tags": "00111101010010011110101010000111100000111001111110000100010111100000100121211221211121122222111212121221122221222221121211111112212111122221121211111111", "positions_angstrom": [[3.792, 8.636, 7.581], [7.759, 6.128, 5.848], [9.849, 1.297, 9.452], [2.878, 6.987, 14.412], [0.139, 8.714, 8.929], [2.171, 9.294, 11.083], [2.529, 9.743, 5.652], [3.96, 5.232, 9.74], [0.84, 8.974, 7.455], [9.732, 7.338, 8.938], [9.82, 1.981, 7.983], [0.315, 0.647, 5.963], [1.355, 8.415, 9.984], [5.934, 2.507, 5.557], [5.158, 8.145, 8.322], [6.376, 9.418, 10.577], [7.518, 4.036, 11.816], [3.192, 1.037, 9.008], [5.058, 6.728, 13.406], [5.305, 6.587, 7.94], [10.482, 8.85, 13.012], [7.894, 6.068, 7.459], [3.257, 4.772, 11.098], [7.062, 10.428, 5.512], [6.422, 3.057, 9.6], [6.581, 5.103, 5.4], [7.075, 1.338, 7.71], [5.059, 8.904, 5.274], [7.426, 7.683, 5.439], [5.128, 8.563, 9.87], [3.247, 8.561, 12.088], [6.297, 0.481, 10.109], [7.829, 3.506, 10.283], [0.003, 4.905, 5.987], [1.467, 10.311, 6.736], [2.9, 5.617, 5.781], [6.392, 8.9, 7.58], [5.436, 4.038, 5.865], [2.297, 1.984, 12.462], [2.903, 6.065, 11.999], [0.577, 1.693, 10.421], [0.161, 3.307, 5.834], [8.515, 2.015, 5.661], [4.279, 3.76, 11.793], [0.98, 9.771, 12.116], [9.891, 10.159, 9.307], [1.717, 4.127, 11.084], [7.201, 3.563, 13.393], [6.094, 1.582, 8.951], [7.073, 1.446, 6.091], [10.377, 5.223, 7.586], [4.625, 1.343, 8.289], [3.629, 8.592, 5.945], [8.605, 4.838, 9.631], [6.535, 8.962, 5.94], [9.963, 1.967, 6.363], [4.356, 5.309, 8.205], [2.948, 2.407, 9.817], [9.2, 5.596, 5.266], [1.835, 2.48, 11.0], [2.98, 10.414, 10.202], [3.586, 7.218, 12.928], [8.673, 2.117, 10.251], [1.372, 5.433, 5.313], [4.016, 4.548, 5.194], [2.956, 5.472, 7.406], [5.168, 4.098, 7.48], [2.117, 0.875, 7.81], [0.384, 8.879, 14.637], [3.246, 7.139, 5.373], [9.157, 5.873, 8.438], [7.679, 8.582, 10.358], [4.414, 7.592, 22.806], [3.134, 3.987, 14.536], [0.916, 10.406, 22.761], [7.811, 5.218, 16.153], [4.899, 1.217, 17.996], [0.916, 3.786, 21.271], [4.416, 9.038, 21.284], [9.577, 4.464, 16.743], [6.168, 5.201, 20.79], [9.575, 7.404, 18.82], [0.863, 6.533, 18.425], [7.97, 3.627, 19.247], [4.415, 3.785, 21.274], [3.021, 5.482, 16.706], [4.305, 6.488, 18.824], [6.168, 10.451, 20.8], [0.915, 5.152, 22.746], [7.913, 10.405, 22.761], [7.918, 5.152, 22.746], [2.666, 5.2, 20.79], [8.376, 6.97, 15.269], [7.696, 0.876, 18.314], [3.252, 0.571, 18.852], [7.913, 2.348, 22.802], [6.612, 3.788, 17.178], [7.913, 7.592, 22.805], [8.928, 9.426, 13.252], [6.165, 6.448, 22.376], [8.917, 8.808, 15.269], [4.414, 2.346, 22.804], [0.916, 9.039, 21.287], [2.539, 5.438, 18.61], [4.323, 5.522, 15.102], [2.666, 2.671, 20.989], [9.666, 7.925, 20.995], [7.915, 9.039, 21.285], [9.664, 10.452, 20.805], [5.884, 5.42, 18.576], [6.165, 7.925, 20.993], [2.665, 10.452, 20.802], [9.665, 6.446, 22.376], [9.664, 1.204, 22.385], [2.665, 6.447, 22.376], [8.166, 8.893, 19.25], [9.836, 3.507, 18.412], [0.915, 2.348, 22.801], [9.524, 10.471, 18.669], [6.165, 1.2, 22.383], [10.35, 7.301, 12.598], [6.643, 0.24, 13.604], [2.187, 0.242, 17.392], [4.691, 3.832, 19.121], [10.272, 1.674, 18.063], [5.725, 3.936, 14.019], [7.505, 1.986, 13.372], [9.664, 2.673, 20.991], [4.419, 10.404, 22.758], [5.81, 6.037, 16.429], [4.416, 5.151, 22.747], [4.093, 9.334, 19.126], [1.154, 3.908, 19.126], [7.224, 9.872, 15.296], [6.395, 2.343, 18.563], [9.666, 5.2, 20.789], [6.164, 2.672, 20.99], [7.914, 3.787, 21.272], [2.666, 7.926, 20.994], [0.495, 9.068, 19.214], [3.975, 2.65, 13.391], [2.665, 1.202, 22.384], [7.912, 6.294, 18.177], [0.915, 7.592, 22.805], [0.652, 5.162, 13.835], [8.23, 4.423, 14.309], [4.927, 1.022, 14.018], [9.572, 8.88, 17.188], [6.095, 9.147, 17.617], [1.986, 8.409, 16.688], [7.679, 6.917, 12.142], [6.092, 9.492, 12.193]]}, "structure_after_r2SCAN": {"cell_angstrom": [10.5, 10.5, 28.0], "elements": "O Si Si O Si Si O O O O O O O O Si Si O Si O O Si O Si O O O O O O O O O Si Si Si Si O Si O O O O O O O O O Si Si Si O O Si O Si Si Si O O Si O Si O O O O O O O O Si O O O O Hf O Hf Hf O O Hf O O Hf O O O O O O O O O Hf O O O O Hf Hf O Hf Hf Hf O O Hf O Hf O O Hf Hf Hf O Hf O Hf Hf O Hf O O O O O O O O O O O O Hf O O Hf O O Hf Hf O O Ra O O O Ra Ra Ra O", "tags": "00111101010010011110101010000111100000111001111110000100010111100000100121211221211121122222111212121221122221222221121211111112212111122221121211111111", "positions_angstrom": [[3.792, 8.636, 7.581], [7.759, 6.128, 5.848], [9.876, 1.32, 9.465], [3.017, 7.101, 14.362], [0.154, 8.715, 8.934], [2.213, 9.332, 11.023], [2.529, 9.743, 5.652], [3.981, 5.255, 9.742], [0.84, 8.974, 7.455], [9.744, 7.338, 8.936], [9.82, 1.981, 7.983], [0.315, 0.647, 5.963], [1.396, 8.412, 9.959], [5.934, 2.507, 5.557], [5.158, 8.145, 8.322], [6.406, 9.449, 10.557], [7.514, 4.075, 11.791], [3.195, 1.067, 8.994], [5.156, 6.782, 13.278], [5.305, 6.587, 7.94], [10.546, 9.037, 12.91], [7.894, 6.068, 7.459], [3.277, 4.822, 11.106], [7.062, 10.428, 5.512], [6.436, 3.08, 9.579], [6.581, 5.103, 5.4], [7.075, 1.338, 7.71], [5.059, 8.904, 5.274], [7.426, 7.683, 5.439], [5.162, 8.565, 9.87], [3.279, 8.631, 12.053], [6.271, 0.525, 10.131], [7.837, 3.52, 10.277], [0.003, 4.905, 5.987], [1.467, 10.311, 6.736], [2.9, 5.617, 5.781], [6.392, 8.9, 7.58], [5.436, 4.038, 5.865], [2.363, 2.057, 12.483], [2.934, 6.133, 11.976], [0.593, 1.769, 10.431], [0.161, 3.307, 5.834], [8.515, 2.015, 5.661], [4.318, 3.831, 11.81], [1.047, 9.932, 11.998], [9.953, 10.184, 9.327], [1.75, 4.169, 11.1], [7.289, 3.657, 13.388], [6.092, 1.601, 8.948], [7.073, 1.446, 6.091], [10.377, 5.223, 7.586], [4.625, 1.343, 8.289], [3.629, 8.592, 5.945], [8.618, 4.846, 9.628], [6.535, 8.962, 5.94], [9.963, 1.967, 6.363], [4.356, 5.309, 8.205], [2.958, 2.431, 9.814], [9.2, 5.596, 5.266], [1.87, 2.523, 11.02], [3.037, 10.425, 10.148], [3.67, 7.286, 12.859], [8.676, 2.126, 10.253], [1.372, 5.433, 5.313], [4.016, 4.548, 5.194], [2.956, 5.472, 7.406], [5.168, 4.098, 7.48], [2.117, 0.875, 7.81], [0.514, 9.128, 14.506], [3.246, 7.139, 5.373], [9.157, 5.873, 8.438], [7.737, 8.688, 10.259], [4.701, 8.191, 22.733], [3.251, 4.132, 14.564], [1.203, 11.005, 22.688], [8.044, 5.536, 16.021], [5.159, 1.742, 17.98], [1.203, 4.385, 21.198], [4.703, 9.637, 21.211], [9.827, 4.841, 16.649], [6.455, 5.8, 20.717], [9.859, 7.928, 18.731], [1.152, 7.1, 18.282], [8.245, 4.177, 19.183], [4.702, 4.384, 21.201], [3.289, 5.777, 16.677], [4.609, 7.044, 18.655], [6.455, 11.05, 20.727], [1.202, 5.751, 22.673], [8.2, 11.004, 22.688], [8.205, 5.752, 22.674], [2.953, 5.799, 20.718], [8.688, 7.221, 15.139], [8.024, 1.412, 18.224], [3.473, 1.068, 18.72], [8.2, 2.947, 22.729], [6.875, 4.182, 17.13], [8.2, 8.192, 22.732], [9.011, 9.663, 13.174], [6.452, 7.047, 22.303], [9.094, 9.088, 15.206], [4.7, 2.945, 22.732], [1.203, 9.639, 21.214], [2.816, 5.992, 18.537], [4.498, 5.661, 15.029], [2.953, 3.27, 20.916], [9.953, 8.524, 20.922], [8.202, 9.638, 21.212], [9.951, 11.051, 20.732], [6.164, 5.916, 18.434], [6.452, 8.524, 20.92], [2.952, 11.051, 20.729], [9.952, 7.046, 22.304], [9.951, 1.803, 22.312], [2.952, 7.046, 22.303], [8.482, 9.439, 19.201], [10.112, 3.989, 18.367], [1.202, 2.947, 22.728], [9.835, 10.971, 18.556], [6.452, 1.8, 22.31], [10.442, 7.494, 12.514], [6.817, 0.329, 13.507], [2.481, 0.721, 17.212], [4.971, 4.388, 19.08], [10.652, 2.179, 18.071], [5.812, 3.997, 14.011], [7.697, 2.106, 13.44], [9.951, 3.272, 20.918], [4.706, 11.003, 22.685], [6.053, 6.345, 16.271], [4.703, 5.75, 22.674], [4.332, 9.866, 19.081], [1.404, 4.501, 19.074], [7.32, 10.015, 15.23], [6.678, 2.804, 18.559], [9.953, 5.799, 20.716], [6.45, 3.271, 20.917], [8.201, 4.386, 21.199], [2.953, 8.525, 20.921], [0.794, 9.618, 19.142], [4.033, 2.748, 13.419], [2.952, 1.802, 22.311], [8.174, 6.82, 18.092], [1.202, 8.191, 22.732], [0.79, 5.355, 13.873], [8.296, 4.637, 14.222], [5.08, 1.116, 13.879], [9.801, 9.341, 17.095], [6.375, 9.569, 17.682], [2.314, 8.874, 16.406], [7.809, 6.982, 12.081], [6.192, 9.496, 12.183]]}, "run_times": ["melt and quench of 2 cells with the learned potential PET-MAD, 64 runs (152 atoms): 1,861 to 4,522 s each on 4 vCPUs (AMD EPYC, Intel Xeon).", "r²SCAN relaxation, 128 runs (152 atoms): 225 to 1,373 s each on 16 vCPUs (AMD EPYC, Intel Xeon).", "HSE06 single point, 4 runs (152 atoms): 377 to 443 s each on 16 vCPUs (AMD EPYC)."]}